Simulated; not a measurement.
{"formula": "Rb2Na4Co2O5", "space_group": "P4_2/mnm", "property": "refractive index and optical absorption", "method": {"name": "r²SCAN+U by independent particles, moved to HSE06's gap, without excitons, local fields, phonons or spin–orbit coupling", "program": "dft", "known_error": "We have no test on magnets, and in our tests on 54 other crystals with direct gaps over 1.2 eV, it missed the refractive index measured below the gap by 3% on average."}, "notes": ["In a magnet one shift for all transitions is crude, and those within an ion's own shell, which colour many such crystals, are missing.", "The onsets share the error of HSE06's gap. In our tests on 44 magnetic insulators of 3d metals, HSE06 missed the measured gap, mostly an edge of absorption, by 0.7 eV on average, and was usually too wide.", "The remaining notes are on the crystal's structure and ground state.", "In our tests on oxides, the gap in r²SCAN with a U missed measured ones by 0.5 eV on average, and was about as often too wide as too narrow.", "r²SCAN+U can choose the wrong magnetic order, or give one to a crystal that really has none."], "caution": "Some of these results are doubtful; see the notes after them.", "values": {"refractive_index_at_long_wavelengths": 1.78, "electronic_permittivity": 3.18, "refractive_index_at_589_nm": 1.84, "birefringence_at_long_wavelengths": 0.011, "birefringence_at_589_nm": 0.004, "abbe_number": 18, "onset_of_direct_absorption_at_1_per_μm_eV": 3.6, "onset_above_band_gap_eV": 0.38, "onset_of_direct_absorption_at_10_per_μm_eV": 4.3, "direct_absorption_at_589_nm_per_μm": 0, "efficiency_of_an_ideal_solar_cell_0.5_μm_thick_by_direct_absorption_percent": 1.0}, "structure": {"cell": {"a": 6.44, "c": 10.134}, "sites": [["Rb", "4f", 0.304, 0.304, 0], ["Na", "4d", 0, 0.5, 0.25], ["Na", "4e", 0, 0, 0.2234], ["Co", "4g", 0.2098, 0.7902, 0], ["O", "2a", 0, 0, 0], ["O", "8j", 0.2213, 0.2213, 0.3322]], "relaxed_in": "r²SCAN+U (U = 2.3 eV on Co)", "starting_structure": "a measured one from the Crystallography Open Database"}, "ground_state": {"method": "r²SCAN+U", "program": "dft", "energy_above_hull_meV_per_atom": 0, "magnetic_order": "antiferromagnetic"}, "notes_on_the_results": {"notes": ["Every transition is moved up by 0.82 eV, which makes the least direct gap 3.23 eV, as in HSE06. That is also its band gap.", "The transition across r²SCAN+U's least direct gap, at Γ, is weak: its Kane energy 2|p|²/m is 0.03 eV, as a mean over polarisations (0.04 across c and 0.00 along c). That is summed over the 2 transitions within about 0.03 eV of the lowest. The first transition at that point whose mean Kane energy is 1 eV or more lies 1.91 eV higher.", "Direct absorption that is under 1 per μm, but can still matter in a thick piece, begins at the least direct gap of 3.23 eV.", "Some polarisation reaches 1 per μm at 3.49 eV, and at 3.78 eV all of them do, a spread of 0.29 eV. By axis, it is first reached at 3.52 eV across c and 3.78 eV along c.", "Up to 10 eV, the mean ε₂, smoothed, has 6 peaks, of which the lowest in energy and the most prominent are 2.5 at 4.5 eV, 2.9 at 5.0 eV, 3.0 at 5.7 eV and 3.1 at 6.5 eV.", "The order of its spins splits polarisations that the given structure makes alike, so the spread of the onsets is unsure, and the birefringence may owe something to that order."]}, "run_times": {"this_property": ["HSE06 single point with band energies (26 atoms, 18 k-points, bands at 6 k-points, spin-polarised): 1.9 min on 16 vCPUs (AMD EPYC).", "r²SCAN+U single point with independent-particle optics, 2 runs (26 atoms, 96 k-points, spin-polarised): 91 s (1 k-point for the optics, 59 empty bands) and 22 min (106 empty bands) on 16 vCPUs (AMD EPYC).", "Together these used 6.7 vCPU-hours."]}}